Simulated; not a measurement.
{"formula": "Ca3IrIn3Sn2", "space_group": "P-62m", "property": "electric field gradients and quadrupole couplings", "method": {"name": "r²SCAN", "program": "dft", "known_error": "In our tests on 74 crystals, 83 quadrupole couplings of various elements lay typically 10% from the measured ones, and within 25% four times in five, though small ones can be far off."}, "notes": ["Spin–orbit coupling is left out, which can move the gradients at and beside Ir, In and Sn. In our tests it moved some heavy elements' by next to nothing, and Bi's in Bi₂Se₃ by over half."], "caution": "Some of these results are doubtful; see the notes after them.", "structure": {"cell": {"a": 7.605, "c": 4.499}, "sites": [["Ca", "3f", 0.3979, 0, 0], ["Ir", "1a", 0, 0, 0], ["In", "3g", 0.7676, 0, 0.5], ["Sn", "2d", "1/3", "2/3", 0.5]], "relaxed_in": "r²SCAN", "starting_structure": "a calculated one from the Alexandria database"}, "values": {"sites": null}, "ground_state": {"method": "r²SCAN", "program": "dft", "energy_above_hull_meV_per_atom": 30, "magnetic_order": "none"}, "notes_on_the_results": {"notes": ["The gradients are for atoms at rest. Vzz is the tensor's principal value of largest size, in 10²¹ V/m², and η its asymmetry. C_Q is the size of eQVzz/h, for ¹⁹¹Ir, which has spin 3/2 and Q = +816 mb (Stone, IAEA, INDC(NDS)-0833, 2021). None is given as a value, since a gradient at Ir didn't settle.", "The gradient at Ir didn't settle, since its Vzz of about +0.27 changes by 0.28 on a coarser mesh of k-points.", "Vzz at other sites: Ca +0.86, In −10.6, Sn −22.5.", "At another element's site that isn't called unsure, a coarser mesh of k-points may change the gradient by up to a quarter, or by 0.04 × 10²¹ V/m² where it is small."]}, "run_times": {"this_property": ["r²SCAN single point with electric field gradients (9 atoms, 2,178 k-points, 800 eV cutoff): 68 s on 16 vCPUs (AMD EPYC).", "r²SCAN single point with electric field gradients (9 atoms, 1,134 k-points, 800 eV cutoff): 3.1 min on 4 vCPUs (AMD EPYC).", "Together these used 31 vCPU-minutes."]}}